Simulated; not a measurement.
{"formula": "Dy(H2PO2)3", "space_group": "C2/m", "property": "band gap", "method": {"name": "HSE06, without phonons or spin–orbit coupling", "program": "our DFT code"}, "notes": ["Real 4f levels can lie within the gap, and absorb light below it.", "Coordinates of k are in the reciprocal axes of the conventional cell.", "The remaining notes are on the crystal's structure and ground state.", "Dy is calculated as trivalent, with its 4f electrons held in the core, so their moment and levels are left out. Its PAW file is pslibrary's, regenerated with an added f projector that was set by agreement with VASP."], "values": {"band_gap_eV": 6.73, "gap_type": "indirect", "valence_top_at": "zone-boundary point k = (1, 0, 0)", "conduction_bottom_at": "zone-boundary point k = (0, 0, 0.5)", "least_direct_gap_eV": 6.77, "least_direct_gap_at": "zone-boundary point k = (1, 0, −0.5)"}, "structure": {"cell": {"a": 13.755, "b": 5.733, "c": 11.86, "beta": 121.88}, "sites": [["Dy", "2a", 0, 0, 0], ["Dy", "2c", 0, 0, 0.5], ["H", "4i", 0.2029, 0, 0.3887], ["H", "4i", 0.2829, 0, 0.2664], ["H", "4i", 0.3238, 0, 0.6464], ["H", "4i", 0.5152, 0, 0.7668], ["H", "8j", 0.2384, 0.1941, 0.8739], ["P", "4i", 0.1694, 0, 0.8566], ["P", "4i", 0.3093, 0, 0.3985], ["P", "4i", 0.4178, 0, 0.7779], ["O", "4i", 0.0657, 0, 0.7168], ["O", "4i", 0.1459, 0, 0.9679], ["O", "8j", 0.0847, 0.2762, 0.1562], ["O", "8j", 0.1287, 0.2755, 0.5353]], "relaxed_in": "r²SCAN+rVV10", "starting_structure": "a calculated one from the Materials Project"}, "ground_state": {"method": "r²SCAN+rVV10", "program": "our DFT code", "energy_above_hull_meV_per_atom": 75, "band_gap_eV": 5.6, "magnetic_order_without_4f_moments": "none"}, "notes_on_the_results": {"on_the_method": {"known_error": "In our tests on 19 crystals other than halides to which it gave over 6 eV, HSE06 missed the measured gap, mostly an edge of absorption, by 0.65 eV on average, and was usually too narrow."}}, "run_times": {"this_property": ["Our DFT code, HSE06 single point with band energies (32 atoms, 24 k-points, bands at 4 k-points): 3.5 min on 16 vCPUs (AMD EPYC)."]}}